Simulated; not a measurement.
{"formula": "Mn2RuSi", "space_group": "F-43m", "property": "phonon spectrum", "method": {"name": "harmonic phonons by finite displacements in r²SCAN", "program": "The DFT code for the forces and phonopy 4.13 for the dynamical matrices, with our own scripts for the force constants, their interpolation and the sums", "known_error": "In our tests on crystals that r²SCAN makes magnetic metals, the highest optical frequency at Γ, without any longitudinal shift, was typically 4% from the measured one and at worst 19% (12 crystals), but it gave a stable ferromagnet (hcp Co) a large imaginary mode in two programs. Those tests had phonopy's usual interpolation, and not this one, which hasn't been tested against measurement. It's least sure for the softest sound waves, which it can make too stiff or too soft, and so for the displacements, above all in layers, chains or molecules."}, "notes": ["The force constants are from frozen waves at 4 distinct wavevectors, on a superlattice that is at least 8 Å across.", "Its magnetic state has less symmetry than its space group, as has any distortion that comes with it, which can split modes, and where it makes two kinds of one named point, the softer is listed.", "The electrons are smeared by 0.15 eV, which weakens any anomaly that comes from the Fermi surface.", "On a superlattice under 10 Å across the displacements may be off by 5% or more, since it has few of the long waves on which they rest.", "The sums over the modes are given whether or not the crystal survives to each temperature, and leave out anharmonicity, thermal expansion, the electrons' part and the spins' part.", "The k-points can move a metal's low modes far: in our tests a denser mesh raised one by half in one metal, and made a large imaginary one real in another.", "An instability that the Fermi surface causes between the calculated wavevectors could be missed, as could a weak one to a uniform strain.", "The Debye temperature is that of a Debye spectrum with the same mean frequency, and can lie far from the usual one, which rests on the sound waves.", "The remaining notes are on the crystal's structure and ground state.", "r²SCAN can give a metal moments that are too large, or that the real one lacks, and can choose the wrong order.", "r²SCAN's large moments on Mn made several metals' volumes over 5% too large in our tests."], "caution": "The crystal's structure or ground state is in some doubt; see the notes after the results.", "structure": {"cell": {"a": 5.879}, "sites": [["Mn", "4a", 0, 0, 0], ["Mn", "4c", 0.25, 0.25, 0.25], ["Ru", "4b", 0.5, 0.5, 0.5], ["Si", "4d", 0.75, 0.75, 0.75]], "relaxed_in": "r²SCAN", "starting_structure": "a calculated one from the Materials Project"}, "values": {"has_imaginary_modes": false, "highest_frequency_cm-1": 326, "optical_frequencies_at_gamma_cm-1": [197, 197, 204, 255, 255, 268, 307, 307, 315], "frequencies_at_zone_boundary_cm-1": {"L": [92, 92, 146, 162, 162, 214, 240, 268, 268, 310, 311, 311], "X": [101, 106, 166, 176, 180, 219, 233, 246, 250, 280, 322, 326]}, "dispersion_cm-1": {"(ζ, 0, 0)": {"ζ = 0": [0, 0, 0, 197, 197, 204, 255, 255, 268, 307, 307, 315], "ζ = 1/4*": [55, 55, 69, 181, 185, 200, 255, 264, 273, 305, 306, 314], "ζ = 1/2*": [101, 102, 128, 155, 160, 199, 246, 269, 274, 300, 310, 314], "ζ = 3/4*": [110, 114, 156, 160, 168, 208, 236, 257, 260, 289, 318, 322], "ζ = 1": [101, 106, 166, 176, 180, 219, 233, 246, 250, 280, 322, 326]}, "(ζ, ζ, 0)": {"ζ = 0": [0, 0, 0, 197, 197, 204, 255, 255, 268, 307, 307, 315], "ζ = 1/4*": [42, 74, 112, 171, 174, 200, 258, 265, 272, 302, 306, 315], "ζ = 1/2*": [73, 116, 132, 162, 192, 203, 252, 253, 263, 300, 308, 318], "ζ = 3/4*": [96, 129, 152, 170, 184, 192, 240, 250, 273, 288, 310, 323], "ζ = 1": [101, 106, 166, 176, 180, 219, 233, 246, 250, 280, 322, 326]}, "(ζ, ζ, ζ)": {"ζ = 0": [0, 0, 0, 197, 197, 204, 255, 255, 268, 307, 307, 315], "ζ = 1/8*": [35, 36, 75, 182, 192, 199, 258, 263, 269, 304, 306, 315], "ζ = 1/4*": [65, 66, 130, 170, 179, 187, 262, 263, 271, 302, 307, 314], "ζ = 3/8*": [86, 88, 135, 165, 174, 199, 249, 264, 273, 301, 308, 315], "ζ = 1/2": [93, 97, 136, 159, 167, 211, 245, 265, 274, 299, 309, 315]}}, "density_of_states": {"bin_width_cm-1": 20, "percent_of_modes": [0, 0, 1, 2, 5, 8, 5, 5, 11, 8, 4, 2, 12, 11, 5, 19, 2]}, "mean_frequency_cm-1": 215, "mean_frequency_by_element_cm-1": {"Mn": 217, "Ru": 153, "Si": 272}, "debye_temperature_of_the_mean_frequency_K": 412, "widest_gap_cm-1": 9, "branch_groups": [{"branches": 6, "range_cm-1": [0, 219], "kinetic_energy_percent": {"Mn": 49, "Ru": 43}}, {"branches": 6, "range_cm-1": [228, 326], "kinetic_energy_percent": {"Mn": 51, "Si": 42}}], "zero_point_energy_meV_per_atom": 39.9, "vibrational_free_energy_meV_per_atom": {"50 K": 40, "100 K": 38, "200 K": 24, "298 K": 0, "600 K": -113, "1000 K": -323}, "vibrational_entropy_J_per_K_mol_atoms": {"50 K": 1.6, "100 K": 7.1, "200 K": 18.7, "298 K": 27.3, "600 K": 43.8, "1000 K": 56.3}, "isochoric_heat_capacity_J_per_K_mol_atoms": {"50 K": 4.1, "100 K": 12.4, "200 K": 20.2, "298 K": 22.6, "600 K": 24.3, "1000 K": 24.7}, "isochoric_specific_heat_at_298_K_J_per_g_K": 0.379, "mean_on_site_force_constant_N_per_m": {"Mn": 167, "Ru": 162, "Si": 128}, "rms_displacement_along_one_axis_at_298_K_Å": {"Mn": 0.07, "Ru": 0.072, "Si": 0.076}, "rms_displacement_along_one_axis_at_0_K_Å": {"Mn": 0.04, "Ru": 0.036, "Si": 0.049}}, "ground_state": {"method": "r²SCAN", "program": "dft", "energy_above_hull_meV_per_atom": null, "magnetic_order": "antiferromagnetic"}, "notes_on_the_results": {"notes": ["For the interpolation, each force constant is shared among its pair's periodic images, with weights that fall as the seventh power of their distance, and the shares are then adjusted to meet Born and Huang's conditions of rotational invariance and zero stress. That leaves the modes at the superlattice's own wavevectors as they were calculated.", "The zone's boundary is listed only where a wave doubles the cell. The softest mode there has 68% of its kinetic energy on Ru and 28% on Mn, and moves the atoms mostly across the wavevector. Ru moves furthest.", "The forces are those of its calculated antiferromagnetic order at 0 K.", "The dispersion's lines are in the reciprocal axes of the conventional cell, and run from Γ up to the wave that doubles the primitive cell. A point with * is interpolated, which is least sure for the lowest branches, and can make a real mode imaginary, or an imaginary one real. On a superlattice under 10 Å across, a low mode with * can be off by half or more, as one was in our test of HfVGe. The moments make some equivalent directions unlike. Each line is only one of those, and its indices don't say which.", "The remaining notes are on the crystal's structure and ground state.", "In its magnetic order, a distortion strains the crystal by up to 0.6% and shifts atoms by up to 0.05 Å, which is averaged out in the structure that is given."]}, "run_times": {"this_property": ["r²SCAN single point, 29 runs (spin-polarised): from 24 s (8 atoms, 1,372 k-points) to 2.9 min (16 atoms, 686 k-points) on 16 vCPUs, summing to 53 min.", "phonopy, phonon spectrum and thermal properties from given force constants (4 atoms): 2 s on 4 vCPUs (AMD EPYC).", "phonopy, phonon spectrum and thermal properties from given force constants (4 atoms): 2 s on 1 vCPU (Intel Xeon).", "phonopy, phonon density of states from given force constants (4 atoms): 1 s on 1 vCPU (Intel Xeon).", "phonopy, phonon dispersion from given force constants (4 atoms): 1 s on 1 vCPU (Intel Xeon).", "Together these used 14 vCPU-hours."]}}